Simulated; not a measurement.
{"formula": "GaRuO4", "space_group": "P2_1/c", "property": "magnetocrystalline anisotropy and orbital moments", "method": {"name": "r²SCAN with spin–orbit coupling, in the projected form, by second variation, without the spins' canting", "program": "dft", "known_error": "On insulators with first-row d³ or high-spin d⁵ ions in our tests, it missed the measured anisotropy by up to 0.35 meV per magnetic atom. On eight of those in the DFT code, second variation missed by up to 0.13 meV, which was half of that crystal's measured value, and gave the wrong sign for one with a tiny anisotropy. r²SCAN has no unique form for spins that can tilt. On 60 random magnets with small cells, in the DFT code but with older PAW data and coarser k-meshes, the spin–orbit part in its multicollinear form, which we trust less, differed from the projected form's by a median of 21%, and had the other sign for 6."}, "notes": ["In the calculated order, spins are opposed in all of the Ru–Ru pairs at 3.55 Å and in none at 4.54 Å. The real crystal's pattern can be another.", "With 4d and 5d ions we have set three insulators against measurements, whose sizes are uncertain by a factor of two or three. For SrRu₂O₆ and NaOsO₃ r²SCAN gave the measured easy axis, but a smaller size, by up to about five times, or fifteen with canting left out. For (NH₄)₂ReF₆, with rubidium standing in for its ammonium, it gave about twice the size that a powder's susceptibility suggests, and the other sign.", "The anisotropy is for 0 K, and includes the dipolar energy. We haven't tested the orbital moments against measurements.", "An element's sites are numbered as they come in the structure.", "The remaining notes are on the crystal's structure and ground state.", "r²SCAN can choose the wrong magnetic order, or give one to a crystal that really has none."], "caution": "Some of these results are doubtful; see the notes after them.", "values": {"anisotropy_constant_MJ_per_m3": 0.66, "anisotropy_energy_meV_per_magnetic_atom": 0.26, "easy_axis": "b", "hard_axis": "[1 0 0.94]", "direction_is_clear_of_the_known_error": false, "orbital_moments_μB": {"spins along b": {"Ru": -0.011, "O1": 0.005, "O2": 0.002}, "spins along [−0.85 0 1]": {"Ru": -0.01, "O1": 0.005, "O2": 0.003}}}, "structure": {"cell": {"a": 5.458, "b": 4.538, "c": 5.451, "beta": 113.33}, "sites": [["Ga", "2a", 0, 0, 0], ["Ru", "2d", 0.5, 0, 0.5], ["O", "4e", 0.1586, 0.193, 0.3537], ["O", "4e", 0.3502, 0.7015, 0.6594]], "relaxed_in": "r²SCAN", "starting_structure": "a calculated one from the Alexandria database"}, "ground_state": {"method": "r²SCAN", "program": "dft", "energy_above_hull_meV_per_atom": 5, "magnetic_order": "antiferromagnetic"}, "notes_on_the_results": {"notes": ["Spin–orbit coupling is added to the collinear state by second variation. In r²SCAN the spin moments within atomic spheres are Ru ±1.41, O1 ±0.17, O2 ±0.06 μB. Without spin–orbit coupling, and on a rough k-mesh, the gap is about 0.5 eV.", "The easiest direction comes out as b. Spins along [−0.85 0 1] cost 0.256 meV per magnetic atom more, and along [1 0 0.94], the hardest, 1.584. The barrier between the first two is K = 0.66 MJ/m³. In our tests on insulators semilocal functionals have missed by as much as this K, so which direction is easiest is in some doubt.", "In meV per magnetic atom, the energy along [−0.85 0 1] less that along b is made of +0.247 from spin–orbit coupling in second variation and +0.009 from the dipolar fields between the atoms (without a sample's shape). Half the change in each element's spin–orbit energy is Ga +0.001, Ru +0.249, O −0.007. That splits what two elements cause together equally between them, and would add up to the first part if second order were exact.", "Orbital moments are means over a site's atoms, projected on orthogonalised (Löwdin) atomic orbitals, in second variation, and positive where parallel to the atom's spin.", "The dipolar part is summed over the spin density of the run without spin–orbit coupling. It leaves out each atom's field on itself, taking an atom to be all the points that lie nearest to it.", "In its projected form, r²SCAN sees the spin density only along the direction that is being tested, so a tilt of the spins away from that direction has no exchange field. Symmetry lets the spins cant when they lie along some of these directions. The projected form leaves out the energy of that canting, which can exceed the whole anisotropy, and reverse its sign. Second variation in the multicollinear form, which includes canting but can also give an ion a false anisotropy, above all one of spin ½, would make the whole energy along [−0.85 0 1] less that along b +0.190 meV per magnetic atom, in place of +0.256.", "The finest k-mesh has 512 points, with a smearing of 0.05 eV. The directions are compared by their free energies at that smearing. The PAW data and the cutoff, of 594 eV, are the defaults of the DFT code.", "The remaining notes are on the crystal's structure and ground state.", "Without a U, the gap in r²SCAN of a compound with moments on an open d shell can be several times too narrow.", "The ground state leaves out spin–orbit coupling, which is strong on Ru, and can change or remove the moments, and with them the order and any gap."]}, "run_times": {"this_property": ["r²SCAN single point (24 atoms, 64 k-points, spin-polarised): 30 s on 8 vCPUs (Intel Xeon).", "NumPy and SciPy, dipolar sum over the spin density: 10 s on 8 vCPUs (Intel Xeon).", "r²SCAN single point with force-theorem magnetic anisotropy, continued from the converged state, 3 runs (24 atoms, 64 k-points, spin-polarised): from 94 s to 5.0 min (512-point k-mesh for the non-self-consistent bands) on 8 vCPUs (Intel Xeon), summing to 11 min.", "Together these used 94 vCPU-minutes."]}}